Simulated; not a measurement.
{"formula": "C31H41ClCuN5O", "space_group": "P1", "property": "effective masses", "method": {"name": "r²SCAN+rVV10 without spin–orbit coupling or phonons, as the bare bands' conductivity masses, averaged over each edge's carriers at 300 K", "program": "The DFT code and BoltzTraP2 26.3.1"}, "notes": ["A carrier's mass is the harmonic mean over directions.", "The distance to the next band is the least at one k-point, among the states within 0.1 eV of the edge.", "A density-of-states mass gives the effective density of states at 300 K, and can lie under the conductivity mass where a band isn't parabolic.", "Values are capped at 50 mₑ. A heavier mass is only rough, and the interpolation's noise can make it far too light.", "Coordinates of k are in the reciprocal axes of the conventional cell.", "The remaining notes are on the crystal's structure and ground state.", "r²SCAN binds monovalent Cu in halides too weakly against divalent Cu and the metal, by 0.3 to 0.5 eV for each Cu atom in our tests against measurement. So it makes the real CuCl, CuBr and CuI unstable, and halides with less Cu too stable.", "r²SCAN+rVV10 puts Cu's and Ag's filled d levels too high, so such a compound's gap is typically 0.6 to 1.1 eV too narrow, and can close."], "caution": "Some of these results are doubtful; see the notes after them.", "structure": {"cell": {"a": 8.33, "b": 9.485, "c": 9.746, "alpha": 103.15, "beta": 106.69, "gamma": 93.26}, "sites": [["N", "1a", 0, 0, 0], ["N", "1a", 0.0034, 0.1053, 0.7563], ["N", "1a", 0.3199, 0.2148, 0.9517], ["N", "1a", 0.4386, 0.1232, 0.6206], ["N", "1a", 0.9827, 0.6514, 0.5389], ["H", "1a", 0.0086, 0.9562, 0.4489], ["H", "1a", 0.0246, 0.2992, 0.6819], ["H", "1a", 0.0884, 0.8633, 0.1329], ["H", "1a", 0.0813, 0.6881, 0.635], ["H", "1a", 0.1201, 0.5172, 0.1389], ["H", "1a", 0.1279, 0.9075, 0.6113], ["H", "1a", 0.1556, 0.2405, 0.2162], ["H", "1a", 0.1537, 0.1664, 0.6364], ["H", "1a", 0.1793, 0.5455, 0.4162], ["H", "1a", 0.2155, 0.786, 0.3435], ["H", "1a", 0.2603, 0.2886, 0.4097], ["H", "1a", 0.2474, 0.5021, 0.8044], ["H", "1a", 0.3294, 0.3782, 0.2924], ["H", "1a", 0.3548, 0.8161, 0.1511], ["H", "1a", 0.3705, 0.6691, 0.3346], ["H", "1a", 0.389, 0.789, 0.5976], ["H", "1a", 0.3941, 0.9797, 0.292], ["H", "1a", 0.4582, 0.5307, 0.5469], ["H", "1a", 0.4966, 0.6197, 0.0202], ["H", "1a", 0.5086, 0.2121, 0.1418], ["H", "1a", 0.5139, 0.6225, 0.7374], ["H", "1a", 0.5187, 0.433, 0.6836], ["H", "1a", 0.5525, 0.8614, 0.291], ["H", "1a", 0.5755, 0.8241, 0.553], ["H", "1a", 0.5652, 0.9234, 0.0562], ["H", "1a", 0.632, 0.4707, 0.195], ["H", "1a", 0.5955, 0.2812, 0.5277], ["H", "1a", 0.6035, 0.0854, 0.8969], ["H", "1a", 0.6876, 0.1056, 0.3464], ["H", "1a", 0.7488, 0.6762, 0.6477], ["H", "1a", 0.7826, 0.1963, 0.7854], ["H", "1a", 0.8157, 0.8147, 0.184], ["H", "1a", 0.8094, 0.6409, 0.903], ["H", "1a", 0.7957, 0.0335, 0.5586], ["H", "1a", 0.8341, 0.4572, 0.8346], ["H", "1a", 0.8407, 0.9155, 0.6772], ["H", "1a", 0.9242, 0.18, 0.2638], ["H", "1a", 0.9314, 0.4028, 0.1108], ["H", "1a", 0.9777, 0.6007, 0.8301], ["H", "1a", 0.9563, 0.587, 0.2071], ["H", "1a", 0.9761, 0.2663, 0.9281], ["Cu", "1a", 0.1956, 0.0243, 0.9244], ["C", "1a", 0.0008, 0.9065, 0.538], ["C", "1a", 0.0238, 0.4925, 0.1894], ["C", "1a", 0.1023, 0.4489, 0.3342], ["C", "1a", 0.1015, 0.2185, 0.7232], ["C", "1a", 0.2178, 0.3318, 0.3123], ["C", "1a", 0.2483, 0.2949, 0.8575], ["C", "1a", 0.3092, 0.4402, 0.8806], ["C", "1a", 0.3514, 0.7838, 0.3637], ["C", "1a", 0.4168, 0.8654, 0.269], ["C", "1a", 0.4409, -0.001, 0.5817], ["C", "1a", 0.449, 0.506, 1.0017], ["C", "1a", 0.4433, 0.8434, 0.5302], ["C", "1a", 0.4553, 0.2795, 0.0686], ["C", "1a", 0.5241, 0.4237, 0.0978], ["C", "1a", 0.544, 0.5361, 0.6569], ["C", "1a", 0.6881, 0.9463, 0.0433], ["C", "1a", 0.6979, 0.3165, 0.4904], ["C", "1a", 0.7086, 0.0362, 0.9535], ["C", "1a", 0.7281, 0.5667, 0.6633], ["C", "1a", 0.7506, 0.217, 0.389], ["C", "1a", 0.7763, 0.4606, 0.545], ["C", "1a", 0.8263, 0.8847, 0.1122], ["C", "1a", 0.8454, 0.5666, 0.8169], ["C", "1a", 0.8662, 0.0629, 0.9365], ["C", "1a", 0.8834, 0.259, 0.3419], ["C", "1a", 0.8988, 0.9907, 0.6295], ["C", "1a", 0.9074, 0.5023, 0.4926], ["C", "1a", 0.9015, 0.1665, 0.8496], ["C", "1a", 0.9124, 0.7518, 0.4702], ["C", "1a", 0.9637, 0.4025, 0.3924], ["C", "1a", 0.9786, 0.913, 0.086], ["O", "1a", 0.7821, 0.722, 0.3637], ["Cl", "1a", 0.2745, 0.8048, 0.8466]], "relaxed_in": "r²SCAN+rVV10", "starting_structure": "a measured one from the Crystallography Open Database"}, "values": {"electron_mass_mₑ": 28, "electron_masses_by_direction_mₑ": {"at 2° from a": 11, "at 10° from [01−1]": "over 50", "at 16° from [011]": "over 50"}, "electron_density_of_states_mass_mₑ": 11, "effective_density_of_conduction_states_at_300_K_per_cm3": 8.9e+20, "conduction_bottom_at": "zone-boundary point k = (0, 0.5, 0)", "distance_to_the_next_conduction_band_eV": 0.11, "hole_mass_mₑ": "over 50", "hole_masses_by_direction_mₑ": {"at 4° from b": "over 50", "at 9° from a": "over 50", "at 5° from the normal to the ab plane": "over 50"}, "hole_density_of_states_mass_mₑ": 17, "effective_density_of_valence_states_at_300_K_per_cm3": 1.7e+21, "valence_top_at": "zone-boundary point k = (0.5, 0, 0)", "distance_to_the_next_valence_band_eV": 0.23}, "ground_state": {"method": "r²SCAN+rVV10", "program": "dft", "energy_above_hull_meV_per_atom": 144, "magnetic_order": "none"}, "notes_on_the_results": {"notes": ["Electrons, whose edge lies at the zone-boundary point k = (0, 0.5, 0): 10.8 mₑ at 2° from a, 100 at 10° from [01−1] and 160 at 16° from [011], with a harmonic mean of 27.6. Their density-of-states mass, with all bands and valleys, is 10.8 mₑ. At the edge's own wavevector, the next band lies 0.25 eV higher. Among the states within 0.1 eV of the edge, that vertical distance falls to about 0.11 eV.", "Holes, whose edge lies at the zone-boundary point k = (0.5, 0, 0): 100 mₑ at 4° from b, 200 at 9° from a and 1600 at 5° from the normal to the ab plane, with a harmonic mean of 200. Their density-of-states mass, with all bands and valleys, is 16.6 mₑ. At the edge's own wavevector, the next band lies 0.23 eV lower. Among the states within 0.1 eV of the edge, that vertical distance is no smaller.", "The gap of these bands, 1.83 eV, is well under HSE06's with spin–orbit coupling, 3.05, so their edges may be other states than the real ones, or have other shapes."], "on_the_method": {"known_error": "We have no test on crystals of molecules or on bands as narrow as its electrons' and holes', whose masses depend strongly on the functional, and whose real carriers often hop as small polarons."}}, "run_times": {"this_property": ["r²SCAN+rVV10 single point with band energies, 4 runs (80 atoms, 18 k-points): from 58 s (bands at 40 k-points) to 4.2 min (bands at 320 k-points) on 16 vCPUs, summing to 8.0 min.", "BoltzTraP2, band interpolation and Boltzmann transport (80 atoms, 4 bands, 50 irreducible k-points): 3 s on 4 vCPUs (AMD EPYC).", "Together these used 2.1 vCPU-hours."]}}